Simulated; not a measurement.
{"formula": "Y8PtP3Te4", "space_group": "R-3m", "property": "electric field gradients and quadrupole couplings", "method": {"name": "r²SCAN+rVV10", "program": "dft", "known_error": "In our tests on 74 crystals, none a known magnet or with a U, 83 quadrupole couplings lay typically 10% from the measured ones, but small ones can be far off, and in four salts with nearly degenerate d orbitals Fe's Mössbauer splittings were mostly 1.6 to 3 times too large."}, "notes": ["The gradients are for atoms at rest. Vzz is the tensor's principal value of largest size. A site's number counts its element's sites in the structure's order.", "Spin–orbit coupling is left out, which can move the gradients at and beside Pt and Te. In our tests it moved some heavy elements' by next to nothing, and Bi's in Bi₂Se₃ by over half.", "The gradients are those of the magnetic state, whose order, uneven filling of the orbitals or slight distortion can give a site a gradient or an asymmetry that the structure's symmetry forbids. Where it makes a site's atoms differ, the largest is given."], "caution": "Some of these results are doubtful; see the notes after them.", "values": {"sites": {"Y1": {"Vzz_1e21_V_per_m2": 0.71, "asymmetry": 0.0}, "Y2": {"Vzz_1e21_V_per_m2": -0.73, "asymmetry": 0.12}, "Pt": {"Vzz_1e21_V_per_m2": null}, "P": {"Vzz_1e21_V_per_m2": -0.59, "asymmetry": 0.31, "Vzz_axis": "at right angles to c"}, "Te1": {"Vzz_1e21_V_per_m2": 4.89, "asymmetry": 0.0}, "Te2": {"Vzz_1e21_V_per_m2": 3.42, "asymmetry": 0.12}}}, "structure": {"cell": {"a": 8.304, "c": 20.942}, "sites": [["Y", "6c", 0, 0, 0.2627], ["Y", "18h", 0.1671, 0.8329, 0.5956], ["Pt", "3a", 0, 0, 0], ["P", "9e", 0.5, 0, 0], ["Te", "3b", 0, 0, 0.5], ["Te", "9d", 0.5, 0, 0.5]], "relaxed_in": "r²SCAN+rVV10", "starting_structure": "a calculated one from the Alexandria database"}, "ground_state": {"method": "r²SCAN+rVV10", "program": "dft", "energy_above_hull_meV_per_atom": 53, "magnetic_order": "ferromagnetic", "kind_of_order_is_decided_in_this_method": false}, "notes_on_the_results": {"notes": ["In 10²¹ V/m², Vzz comes out as +5.95 (asymmetry 0.00) at Pt. That isn't given as a value, since it's what is left of large parts that cancel, on which our codes have disagreed.", "By Löwdin's projections, P's p orbital along the axis of Vzz holds 1.37 electrons, and the two across it 1.37 each on average. These counts move charge from anions to cations, so they compare only between sites with like neighbours, and to about 0.03 electron. In our tests an imbalance of under 0.2 electron followed the gradient poorly.", "At Y1, Y2, Te1 and Te2, a coarser mesh of k-points may change the gradient by up to a quarter, or by 0.04 × 10²¹ V/m² where it is small.", "The remaining notes are on the crystal's structure and ground state.", "The magnetic order is undecided, since a rougher run with opposed spins, which are slight within the atomic spheres, ended near or below parallel spins and wasn't followed up. DFT often gives a metal weak moments that the real one lacks, so this one's may not be real."]}, "run_times": {"this_property": ["r²SCAN+rVV10 single point with electric field gradients, 2 runs (16 atoms, spin-polarised): 36 s (6×6×6 k-mesh) and 80 s (448 k-points) on 16 vCPUs.", "r²SCAN+rVV10 single point (16 atoms, 8×8×8 k-mesh, spin-polarised): 74 s on 16 vCPUs (AMD EPYC).", "Together these used 51 vCPU-minutes."]}}